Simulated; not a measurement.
{"formula": "Rh2TaGe", "space_group": "I4/mmm", "property": "relaxed structure and formation energy", "method": {"name": "r²SCAN", "program": "dft", "known_error": "On alloys and other crystals with few anions or none in our tests, it missed measured formation enthalpies by 0.05 eV per atom and volumes by 1.5% on average. Its competing phases and elements may have used any of our builds. Put on one zero, their energies agreed within 0.13 meV per atom in nine of ten, but about one magnetic run in fifty ended in another state."}, "notes": ["A learned potential took the relaxation's first steps, and DFT finished it. No distortion of lower symmetry was looked for, except any that an order of spins or orbitals brings, so the crystal may be unstable against one.", "The values with spin–orbit coupling rest on a further run, with no atom moved. All the others leave it out.", "The hull is built from a list of measured and predicted phases of these elements, in the same method. Most of those were relaxed by a learned potential and then loosely by DFT, which in a few left the potential's cell as it was.", "In our tests the cohesive energies of 22 transition metals missed by 0.4 eV per atom on average, and a compound carries its elements' errors in proportion.", "The states at the Fermi level are averaged over about 0.1 eV.", "The formation energy is relative to fcc Rh, bcc Ta and diamond Ge.", "Our list of phases has no other structure of this formula, so none was compared."], "structure": {"cell": {"a": 3.911, "c": 7.69}, "sites": [["Rh", "4d", 0, 0.5, 0.25], ["Ta", "2a", 0, 0, 0], ["Ge", "2b", 0, 0, 0.5]], "relaxed_in": "r²SCAN", "before_relaxation": {"source": "a calculated one from the Alexandria database", "space_group": "I4/mmm", "cell": {"a": 3.94, "c": 7.771}, "sites": [["Rh", "4d", 0, 0.5, 0.25], ["Ta", "2a", 0, 0, 0], ["Ge", "2b", 0, 0, 0.5]]}}, "values": {"formation_energy_eV_per_atom": -0.548, "energy_above_hull_meV_per_atom": 70, "cohesive_energy_eV_per_atom": 6.23, "band_gap_eV": 0.0, "states_at_fermi_level_per_eV_per_atom": 0.52, "unenhanced_sommerfeld_coefficient_mJ_per_K2_per_mol_of_atoms": 1.22, "density_g_per_cm3": 12.97, "volume_Å3_per_atom": 14.71, "magnetic_order": "none", "formation_energy_with_spin_orbit_eV_per_atom": -0.545, "band_gap_with_spin_orbit_eV": 0.0, "states_at_fermi_level_with_spin_orbit_per_eV_per_atom": 0.53, "dimensions_of_bonding": 3, "is_polar": false, "nearest_neighbours_Å": {"Rh–Ge": 2.74, "Rh–Ta": 2.74}, "neighbours": {"Rh": "4 Ta at 2.74 Å, 4 Ge at 2.74 Å and 4 Rh at 2.77 Å [cuboctahedron]", "Ta": "8 Rh at 2.74 Å and 4 Ge at 2.77 Å [cuboctahedron]", "Ge": "8 Rh at 2.74 Å and 4 Ta at 2.77 Å [cuboctahedron]"}, "shortest_distances_of_other_pairs_Å": {"Ta–Ta": 3.91, "Ge–Ge": 3.91}, "lowest_mixture_of_other_formulas": [{"formula": "TaRhGe", "space_group": "F-43m", "share_of_atoms": 0.5, "formation_energy_eV_per_atom": -0.616, "structure_is_by_analogy": true}, {"formula": "TaRh3", "space_group": "Pm-3m", "share_of_atoms": 0.333, "formation_energy_eV_per_atom": -0.649, "structure_is_from": "the Materials Project"}, {"formula": "RhGe", "space_group": "Pnma", "share_of_atoms": 0.167, "formation_energy_eV_per_atom": -0.558, "structure_is_from": "the Materials Project"}], "energy_above_that_mixture_meV_per_atom": 70}, "notes_on_the_results": {"notes": ["No lower state came from starting with parallel or opposed spins."]}, "run_times": {"relaxation_and_ground_state": ["The learned potential PET-MAD, first guess at the structure, which DFT may not use (4 atoms): 19 s on 4 vCPUs (AMD EPYC).", "r²SCAN single point, 10 runs: from 5 s (4 atoms, 600 k-points, light settings) to 16 s (8 atoms, 300 k-points, spin-polarised, light settings) on 4 vCPUs (AMD EPYC), summing to 1.7 min.", "r²SCAN relaxation (4 atoms, 800 k-points, 6 steps): 11 s on 4 vCPUs (AMD EPYC).", "r²SCAN relaxation (4 atoms, 3,456 k-points, 4 steps): 9 s on 16 vCPUs (AMD EPYC).", "r²SCAN single point with band energies (4 atoms, 800 k-points, bands at 301 k-points): 11 s on 4 vCPUs (AMD EPYC).", "r²SCAN single point with density of states (4 atoms, 15×15×15 k-mesh): 21 s on 4 vCPUs (AMD EPYC).", "r²SCAN+SOC single point with density of states (4 atoms, 15×15×15 k-mesh): 18 s on 16 vCPUs (AMD EPYC).", "Together these used 18 vCPU-minutes."]}}